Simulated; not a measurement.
{"formula": "CoIr", "space_group": "C2/m", "property": "magnetocrystalline anisotropy and orbital moments", "method": {"name": "r²SCAN with spin–orbit coupling, in the projected form, by second variation, summed by tetrahedra", "program": "dft", "known_error": "On 20 ferromagnetic metals in our tests, given their measured structures and orders, it had the measured easy direction for 16 and the anisotropy constant within a factor of two for 10, but another order can reverse its sign. r²SCAN has no unique form for spins that can tilt. On 60 random magnets with small cells, in the DFT code but with smearing, older PAW data and coarser k-meshes, the spin–orbit part in its multicollinear form, which we trust less, differed from the projected form's by a median of 21%, and had the other sign for 6. In the projected form, second variation came within 10% of self-consistent runs for 56 of the 58 of those that had both."}, "notes": ["With so heavy an element, second variation can be a third off a self-consistent result.", "The anisotropy is for 0 K, and includes the dipolar energy. We haven't tested the orbital moments against measurements.", "The remaining notes are on the crystal's structure and ground state.", "r²SCAN puts the magnetic metals Cr, Fe and Co too low in energy beside many of their compounds, so one that has been made can seem unstable, most of all where that element is among its competing phases.", "r²SCAN can give a metal moments that are too large, or that the real one lacks, and can choose the wrong order."], "caution": "The crystal's structure or ground state is in some doubt; see the notes after the results.", "values": {"anisotropy_constant_MJ_per_m3": 1.29, "anisotropy_energy_meV_per_magnetic_atom": 0.2, "easy_axis": "[0.13 0 1]", "hard_axis": "b", "direction_is_clear_of_the_k_point_error": true, "orbital_moments_μB": {"spins along [0.13 0 1]": {"Co": 0.086, "Ir": 0.025}, "spins along [1 0 −0.13]": {"Co": 0.068, "Ir": 0.02}}}, "structure": {"cell": {"a": 8.678, "b": 2.666, "c": 4.452, "beta": 100.86}, "sites": [["Co", "4i", 0.1263, 0, 0.3802], ["Ir", "4i", 0.3754, 0, 0.1336]], "relaxed_in": "r²SCAN", "starting_structure": "a calculated one from the Alexandria database"}, "ground_state": {"method": "r²SCAN", "program": "dft", "energy_above_hull_meV_per_atom": 59, "magnetic_order": "antiferromagnetic"}, "notes_on_the_results": {"notes": ["In the calculated order, spins are parallel out to 2.67 Å, and opposed in all of the Co–Co pairs at 3.67 Å and in none at 3.73 Å. The real crystal's pattern can be another.", "Spin–orbit coupling is added to the collinear state by second variation. In r²SCAN the spin moments within atomic spheres are Co ±1.90, Ir ±0.23 μB.", "The easiest direction is [0.13 0 1]. Spins along [1 0 −0.13] cost 0.204 meV per magnetic atom more, and along b, the hardest, 1.365. The barrier between the first two is K = 1.29 MJ/m³, to within about 0.23 from the k-points and how they are summed.", "In meV per magnetic atom, the energy along [1 0 −0.13] less that along [0.13 0 1] is made of +0.200 from spin–orbit coupling in second variation with smearing, +0.071 from removing the smearing and −0.067 from the dipolar fields between the atoms (without a sample's shape). Half the change in each element's spin–orbit energy is Co +0.099, Ir +0.230. That splits what two elements cause together equally between them, and would add up to the first part if second order were exact. Here the shares add up to +0.329, which is far from it, so they are at best a rough guide to which element causes the anisotropy.", "Orbital moments are means over a site's atoms, projected on orthogonalised (Löwdin) atomic orbitals, in second variation, and positive where parallel to the atom's spin.", "The dipolar part is summed over the spin density of the run without spin–orbit coupling. It leaves out each atom's field on itself, taking an atom to be all the points that lie nearest to it.", "In its projected form, r²SCAN sees the spin density only along the direction that is being tested, so a tilt of the spins away from that direction has no exchange field.", "The finest k-mesh has 14,580 points. The directions' energies are summed on it by tetrahedra, which have no smearing but converge more slowly with the k-mesh. The density, the spin and orbital moments and the elements' shares have a Gaussian smearing of 0.1 eV. The PAW data and the cutoff, of 627 eV, are the defaults of the DFT code.", "The remaining notes are on the crystal's structure and ground state.", "Another structure of this formula, one from the Materials Project in space group P-6m2, lies 48 meV per atom below the crystal."]}, "run_times": {"this_property": ["r²SCAN single point (8 atoms, 540 k-points, spin-polarised): 40 s on 8 vCPUs (Intel Xeon).", "NumPy and SciPy, dipolar sum over the spin density: 4 s on 8 vCPUs (Intel Xeon).", "r²SCAN single point with force-theorem magnetic anisotropy, continued from the converged state, 2 runs (8 atoms, 540 k-points, spin-polarised): 12 min (4,320-point k-mesh for the non-self-consistent bands) and 32 min (14,580-point k-mesh for the non-self-consistent bands) on 8 vCPUs (Intel Xeon).", "Together these used 5.9 vCPU-hours."]}}